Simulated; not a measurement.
{"subject": "A step of wet etching: the Ga–O bond of [Ga(OH)₃–OSi(OH)₃]⁻, attacked in water by HF with H₃O⁺, with 3 further water molecules", "context": "The cluster is a free molecule that stands for one site of a silicate of Ga, with no lattice to hold it. A metal starts with at most four neighbours here, fewer than it has in many solids, and so may react far more easily than its film. Its levels include its uptake of water, which is taken to be fast, so they aren't like for like with a nonmetal's. It can take up only the case's own few waters, which it shares with any second metal, so it may still have too few. The etchant is met in acidified HF. Clusters and etchants are crossed systematically, so this needn't be a workable etch, and one step's rate isn't a film's etch rate.", "cluster_smiles": "O[Si](O)(O)[O:2][Ga-:1]([OH])([OH])[OH]", "etchant_smiles": "[FH:3].[OH3+]", "numbered_atoms": "1 is the centre, 2 leaves it, and 3 or an atom like it attacks. Protons on N, O, S and halogens are free to move, so the names are of the starting forms.", "total_charge": 0, "method": {"search": "A learned potential (OrbMol-v2), with a correction for the solvent that we fitted to DFT, searched at random for the complexes, intermediates and saddles, with protons passing directly or by way of the other molecules. It kept only paths on which the named etchant breaks the named bond, though a water may bind the centre too, and which leave the cluster's other bonds whole. So an attack by another of the molecules, on another bond or on a capping group may be faster. It also left out structures with a further bridge to a metal, which can be much lower. Most of that search ran on a quicker network that we taught to copy the potential, which then refined the lowest. A second search tried more of the waters on each metal, and other ways of sharing them and their protons, at the minima and saddles of the likelier paths, and a third did so again at those that then seemed to decide the barrier. DFT converged those that seemed clearly lower, and ωB97M-V chose among them. B3LYP-D4 binds each of a metal's ligands about 10 kJ/mol more weakly than ωB97M-V. That, and its liking for H₃O⁺, were then allowed for in choosing those forms, the paths and the side wells. All structures are closed shells, so no path by way of radicals, or of the solid's own electrons and holes, was searched.", "structures_and_vibrations": "B3LYP-D4 in PySCF, in a C-PCM continuum of water with SMD's radii (but at least 2 Å for metals), then converged the lowest candidates, followed each saddle downhill to both its ends by relaxations in short steps, and gave the vibrations, by differences of its forces. Its basis is def2-SVP on H to F, and def2-TZVP on heavier atoms without the main groups' f functions, with diffuse functions on N, chalcogens and halogens. Every structure, vibration and energy here is from DFT or beyond. ", "energies": "Final energies are single points by PySCF, in the def2-TZVPD basis with density fitting, in SMD's continuum of water at 25 °C, with SMD18's radii for Br and I and at least 2 Å for each metal. Elements past Kr have def2's scalar-relativistic core potentials, and there is no other relativity, no spin–orbit coupling and no counterpoise correction. The second continuum is C-PCM, with 1.2 times the van der Waals radii (1.32 Å for H, and at least 2.4 Å for metals) and no surface tensions. The values in a vacuum are on the same structures. There most ions with two or more negative charges don't bind their last electrons, which only the basis holds in. CCSD(T) is a composite estimate of its basis limit in a vacuum, with ωB97M-V's solvation energy added: Hartree–Fock in quadruple zeta, MP2's correlation extrapolated from triple and quadruple zeta (both by PySCF), and Psi4's DLPNO-CCSD(T) less its local MP2 in triple zeta, with its normal cut-offs, but for a tight one on pairs and looser ones on triples. The bases are jun-cc-pV(n+d)Z for H, B to F and Al to Cl, cc-pwCVnZ for the d block, and aug-cc-pwCVnZ less its highest diffuse shell for the heavier p block, with core potentials from Cu on. The d block's outer cores and the heavier p block's d shells are correlated, and other cores are frozen. On 14 small reactions of ours, the local approximation was 0.014 eV (0.6% of their mean size) from canonical CCSD(T) on average, and at most 0.04 eV (3%), and bound every complex a little too weakly.", "charges_and_bond_orders": "Charges, Wiberg's bond orders (both in intrinsic atomic orbitals) and frontier levels are ωB97M-V's in SMD. Atoms are numbered by their lines in that point's own structure, and angles are in degrees.", "free_energies": "A free energy adds to each method's energy the zero-point and thermal terms of a rigid rotor and harmonic oscillator, with Grimme's free-rotor entropy for soft modes, at 1 mol/L. Each state is the lowest arrangement that was found for it, with no symmetry number or entropy of conformers, so values are for one bond. Changes of conformer and of hydrogen bonds, the moves of protons away from an intermediate's centre or within the reactants' and products' complexes, and a metal's uptake of water are all taken to be fast.", "barriers_and_rates": "The barrier is the largest rise in free energy along the path, from the separate reactants, their complex, or any intermediate that is reached before that rise's top. B3LYP-D4, with estimated thermal terms, judges which minima off the path are so reached. But where such a minimum seemed deep enough to raise the barrier, and its way in lay within about 30 kJ/mol of that top, ωB97M-V at 25 °C settles it for all methods. Every method's barrier is along the path that is lowest by ωB97M-V, which needn't be its own lowest. Rates are Eyring's, with no tunnelling or recrossing. The continuum is that of pure water at 25 °C at every temperature, which is a rough stand-in for a hot or concentrated bath, and its own entropy is counted in the energy. Bringing molecules together costs a gas's entropy here, so a barrier from the separate reactants probably grows too fast with temperature, by roughly 15 kJ/mol in 100 K, and these rates give no reliable activation energy."}, "known_errors": "These calculations missed their check against measurements, in every method. On 31 measured rates of molecules in water, ωB97M-V's barriers are 13 kJ/mol (17%) off on average, which is over a hundredfold in rate. It orders 49 of 53 clearly different pairs of molecules' rates rightly, but its differences are about as far off as the measured ones are large. Against 19 etch rates of Si, Ge and their compounds, each taken as one site's barrier, it's 27 kJ/mol (30%) off, and orders only 16 of 21 clear pairs rightly, so it doesn't predict selectivities. Its 22 activation energies are 30 kJ/mol (51%) too low on average. No molecule tested an oxidation, fluoride's attack on Si, or any bond of Si or Ge but Si–O, and nothing tested HfO₂, ZrO₂, a low-k film or any III–V compound but AlN. For metals, ωB97M-V's barriers are 15 kJ/mol (29%) too low on average for eight exchanges on dissolved Al and Ga. Against nine etch rates of metals' oxides they are 44 (54%) too low, and order only 8 of 14 clear pairs rightly. In our own tests, three new searches in place of the one, with an earlier and less thorough way of following them up, moved 102 barriers by 4 kJ/mol (6%) on average, 13 of them by over 10, and by at most 26. Converging and vibrating the structures again in a triple-zeta basis on every atom moved 21 smaller cases' barriers by 1.2 kJ/mol (1.4%) on average, and by at most 4. The forces leave out the grid's response. Adding it, on a finer grid, moved 34 structures' free energies by 0.3 kJ/mol on average (0.4% of a typical barrier), and by at most 3.", "separate_reactants": {"about": "The zero of every level is the cluster alone at 1 mol/L, and the etchant together with its waters at 1 mol/L, each in the continuum. That leaves out the coming together of HF and H₃O⁺ from a dilute bath, whose free energy is +21 kJ/mol by ωB97M-V at 1 mol/L, from three waters round each. Its metal has taken up no more water there, so the other levels include any that it then binds.", "cluster": {"centre": "Ga6", "centre's_charge": 1.35, "centre's_neighbours": [{"atoms": "Ga6–O5", "group": "O(Si), which leaves", "length_ang": 1.871, "bond_order": 0.57, "charge": -1.04, "hydrogen_bonds_accepted": 0}, {"atoms": "Ga6–O7", "group": "OH", "length_ang": 1.88, "bond_order": 0.59, "charge": -0.92, "hydrogen_bonds_accepted": 1, "angle_from_the_leaving_atom": 103}, {"atoms": "Ga6–O8", "group": "OH", "length_ang": 1.855, "bond_order": 0.67, "charge": -0.95, "hydrogen_bonds_accepted": 0, "angle_from_the_leaving_atom": 113}, {"atoms": "Ga6–O9", "group": "OH", "length_ang": 1.853, "bond_order": 0.67, "charge": -0.95, "hydrogen_bonds_accepted": 0, "angle_from_the_leaving_atom": 104}], "highest_filled_eV": -10.573, "lowest_empty_eV": 0.499}, "etchant_with_its_waters": {"molecules": "HF + H₃O⁺ + 3 H₂O", "highest_filled_eV": -12.274, "imaginary_modes_counted_as_real_per_cm": ["30i"]}}, "mechanism": "binding first: the metal takes a new group, beside its waters or in place of one, and the bond breaks afterwards", "lowest_path_found": [{"point": "the reactants' complex", "molecules": "GaSiH₈O₇⁺ + F⁻ + 4 H₂O", "free_energy_at_25_C_kJ_per_mol": {"ωB97M-V": -42.9, "PBE0-D3(BJ)": -48.5, "r²SCAN-D4": -47.1, "LC-ωPBE-D3(BJ)": -40.2, "ωB97M-V in C-PCM": -57.2}, "energy_without_thermal_terms_by_ωB97M-V_kJ_per_mol": -125.2, "centre": "Ga6", "centre's_charge": 1.43, "centre's_neighbours": [{"atoms": "Ga6–O5", "group": "O(Si), which leaves", "length_ang": 1.815, "bond_order": 0.66, "charge": -1.01, "hydrogen_bonds_accepted": 0}, {"atoms": "Ga6–O7", "group": "OH₂", "length_ang": 1.922, "bond_order": 0.48, "charge": -0.73, "hydrogen_bonds_accepted": 0, "angle_from_the_leaving_atom": 108}, {"atoms": "Ga6–O8", "group": "OH₂", "length_ang": 1.91, "bond_order": 0.49, "charge": -0.73, "hydrogen_bonds_accepted": 0, "angle_from_the_leaving_atom": 108}, {"atoms": "Ga6–O9", "group": "OH", "length_ang": 1.819, "bond_order": 0.75, "charge": -0.92, "hydrogen_bonds_accepted": 0, "angle_from_the_leaving_atom": 119}]}, {"point": "saddle 1", "what": "Between the two ends of its descents, Ga6–F10 forms.", "unstable_mode_per_cm": "106i", "that_mode_mostly_changes": ["Ga6–F10"], "free_energy_at_25_C_kJ_per_mol": {"ωB97M-V": -26.8, "PBE0-D3(BJ)": -25.0, "r²SCAN-D4": -27.5, "LC-ωPBE-D3(BJ)": -21.8, "ωB97M-V in C-PCM": -41.2}, "energy_without_thermal_terms_by_ωB97M-V_kJ_per_mol": -102.5, "centre": "Ga6", "centre's_charge": 1.37, "centre's_neighbours": [{"atoms": "Ga6–O5", "group": "O(Si), which leaves", "length_ang": 1.824, "bond_order": 0.65, "charge": -1.02, "hydrogen_bonds_accepted": 0}, {"atoms": "Ga6–O7", "group": "OH₂", "length_ang": 1.935, "bond_order": 0.46, "charge": -0.72, "hydrogen_bonds_accepted": 0, "angle_from_the_leaving_atom": 109}, {"atoms": "Ga6–O8", "group": "OH", "length_ang": 1.817, "bond_order": 0.75, "charge": -0.93, "hydrogen_bonds_accepted": 0, "angle_from_the_leaving_atom": 127}, {"atoms": "Ga6–O9", "group": "OH₂", "length_ang": 1.939, "bond_order": 0.46, "charge": -0.72, "hydrogen_bonds_accepted": 0, "angle_from_the_leaving_atom": 99}, {"atoms": "Ga6–F10", "group": "F", "length_ang": 2.698, "bond_order": 0.12, "charge": -0.67, "hydrogen_bonds_accepted": 2, "angle_from_the_leaving_atom": 85}]}, {"point": "intermediate 1", "what": "an intermediate with the bond whole, and a new group other than water on the metal", "molecules": "GaSiH₈O₇F + 4 H₂O", "free_energy_at_25_C_kJ_per_mol": {"ωB97M-V": -62.0, "PBE0-D3(BJ)": -53.3, "r²SCAN-D4": -58.5, "LC-ωPBE-D3(BJ)": -49.7, "ωB97M-V in C-PCM": -86.5}, "energy_without_thermal_terms_by_ωB97M-V_kJ_per_mol": -150.3, "centre": "Ga6", "centre's_charge": 1.38, "centre's_neighbours": [{"atoms": "Ga6–O5", "group": "O(Si), which leaves", "length_ang": 1.844, "bond_order": 0.6, "charge": -1.02, "hydrogen_bonds_accepted": 0}, {"atoms": "Ga6–O7", "group": "OH₂", "length_ang": 2.101, "bond_order": 0.33, "charge": -0.7, "hydrogen_bonds_accepted": 0, "angle_from_the_leaving_atom": 93}, {"atoms": "Ga6–O8", "group": "OH", "length_ang": 1.857, "bond_order": 0.63, "charge": -0.9, "hydrogen_bonds_accepted": 1, "angle_from_the_leaving_atom": 123}, {"atoms": "Ga6–O9", "group": "OH₂", "length_ang": 2.087, "bond_order": 0.34, "charge": -0.7, "hydrogen_bonds_accepted": 0, "angle_from_the_leaving_atom": 90}, {"atoms": "Ga6–F10", "group": "F", "length_ang": 1.83, "bond_order": 0.56, "charge": -0.65, "hydrogen_bonds_accepted": 0, "angle_from_the_leaving_atom": 115}]}, {"point": "saddle 2", "what": "Between the two ends of its descents, H29 moves from O13 to O5.", "unstable_mode_per_cm": "593i", "that_mode_mostly_changes": ["O5–H29", "O13–H29"], "free_energy_at_25_C_kJ_per_mol": {"ωB97M-V": -46.9, "PBE0-D3(BJ)": -44.5, "r²SCAN-D4": -53.3, "LC-ωPBE-D3(BJ)": -39.0, "ωB97M-V in C-PCM": -66.8}, "energy_without_thermal_terms_by_ωB97M-V_kJ_per_mol": -115.7, "centre": "Ga6", "centre's_charge": 1.37, "centre's_neighbours": [{"atoms": "Ga6–O5", "group": "OH(Si), which leaves", "length_ang": 1.988, "bond_order": 0.43, "charge": -0.92, "hydrogen_bonds_accepted": 0}, {"atoms": "Ga6–O7", "group": "OH", "length_ang": 1.856, "bond_order": 0.64, "charge": -0.88, "hydrogen_bonds_accepted": 1, "angle_from_the_leaving_atom": 93}, {"atoms": "Ga6–O8", "group": "OH₂", "length_ang": 2.203, "bond_order": 0.28, "charge": -0.69, "hydrogen_bonds_accepted": 0, "angle_from_the_leaving_atom": 176}, {"atoms": "Ga6–F10", "group": "F", "length_ang": 1.847, "bond_order": 0.52, "charge": -0.61, "hydrogen_bonds_accepted": 1, "angle_from_the_leaving_atom": 93}, {"atoms": "Ga6–O14", "group": "OH", "length_ang": 1.865, "bond_order": 0.6, "charge": -0.84, "hydrogen_bonds_accepted": 2, "angle_from_the_leaving_atom": 93}], "other_changing_bonds": [{"atoms": "O5–H29", "length_ang": 1.207, "bond_order": 0.41}, {"atoms": "O13–H29", "length_ang": 1.21, "bond_order": 0.42}]}, {"point": "intermediate 2", "what": "an intermediate with the bond whole, and a new group other than water on the metal", "molecules": "GaSiH₈O₇F + 4 H₂O", "free_energy_at_25_C_kJ_per_mol": {"ωB97M-V": -49.0, "PBE0-D3(BJ)": -43.3, "r²SCAN-D4": -50.0, "LC-ωPBE-D3(BJ)": -39.0, "ωB97M-V in C-PCM": -69.9}, "energy_without_thermal_terms_by_ωB97M-V_kJ_per_mol": -122.2, "centre": "Ga6", "centre's_charge": 1.38, "centre's_neighbours": [{"atoms": "Ga6–O5", "group": "OH(Si), which leaves", "length_ang": 2.045, "bond_order": 0.37, "charge": -0.86, "hydrogen_bonds_accepted": 0}, {"atoms": "Ga6–O7", "group": "OH", "length_ang": 1.852, "bond_order": 0.64, "charge": -0.88, "hydrogen_bonds_accepted": 1, "angle_from_the_leaving_atom": 91}, {"atoms": "Ga6–O8", "group": "OH₂", "length_ang": 2.152, "bond_order": 0.31, "charge": -0.68, "hydrogen_bonds_accepted": 0, "angle_from_the_leaving_atom": 176}, {"atoms": "Ga6–F10", "group": "F", "length_ang": 1.84, "bond_order": 0.53, "charge": -0.61, "hydrogen_bonds_accepted": 1, "angle_from_the_leaving_atom": 91}, {"atoms": "Ga6–O14", "group": "OH", "length_ang": 1.858, "bond_order": 0.61, "charge": -0.84, "hydrogen_bonds_accepted": 2, "angle_from_the_leaving_atom": 92}]}, {"point": "saddle 3", "what": "Between the two ends of its descents, Ga6–O5 breaks.", "unstable_mode_per_cm": "76i", "that_mode_mostly_changes": ["O5–Ga6"], "free_energy_at_25_C_kJ_per_mol": {"ωB97M-V": -34.0, "PBE0-D3(BJ)": -28.8, "r²SCAN-D4": -32.6, "LC-ωPBE-D3(BJ)": -23.3, "ωB97M-V in C-PCM": -54.4}, "energy_without_thermal_terms_by_ωB97M-V_kJ_per_mol": -114.0, "centre": "Ga6", "centre's_charge": 1.4, "centre's_neighbours": [{"atoms": "Ga6–O5", "group": "OH(Si), which leaves", "length_ang": 2.669, "bond_order": 0.13, "charge": -0.89, "hydrogen_bonds_accepted": 0}, {"atoms": "Ga6–O7", "group": "OH", "length_ang": 1.845, "bond_order": 0.64, "charge": -0.86, "hydrogen_bonds_accepted": 2, "angle_from_the_leaving_atom": 83}, {"atoms": "Ga6–O8", "group": "OH₂", "length_ang": 1.974, "bond_order": 0.43, "charge": -0.7, "hydrogen_bonds_accepted": 0, "angle_from_the_leaving_atom": 176}, {"atoms": "Ga6–O9", "group": "OH", "length_ang": 1.833, "bond_order": 0.68, "charge": -0.88, "hydrogen_bonds_accepted": 1, "angle_from_the_leaving_atom": 75}, {"atoms": "Ga6–F10", "group": "F", "length_ang": 1.831, "bond_order": 0.56, "charge": -0.6, "hydrogen_bonds_accepted": 1, "angle_from_the_leaving_atom": 85}]}, {"point": "the products' complex", "molecules": "SiH₄O₄ + GaH₄O₃F + 4 H₂O", "free_energy_at_25_C_kJ_per_mol": {"ωB97M-V": -50.0, "PBE0-D3(BJ)": -52.0, "r²SCAN-D4": -50.1, "LC-ωPBE-D3(BJ)": -43.4, "ωB97M-V in C-PCM": -62.2}, "energy_without_thermal_terms_by_ωB97M-V_kJ_per_mol": -129.6, "centre": "Ga6", "centre's_charge": 1.45, "centre's_neighbours": [{"atoms": "Ga6–O5", "group": "OH(Si), which leaves", "length_ang": 3.701, "bond_order": 0, "charge": -0.9, "hydrogen_bonds_accepted": 1}, {"atoms": "Ga6–O7", "group": "OH", "length_ang": 1.845, "bond_order": 0.64, "charge": -0.85, "hydrogen_bonds_accepted": 2}, {"atoms": "Ga6–O8", "group": "OH", "length_ang": 1.828, "bond_order": 0.7, "charge": -0.87, "hydrogen_bonds_accepted": 1}, {"atoms": "Ga6–O9", "group": "OH₂", "length_ang": 1.921, "bond_order": 0.48, "charge": -0.71, "hydrogen_bonds_accepted": 0}, {"atoms": "Ga6–F10", "group": "F", "length_ang": 1.832, "bond_order": 0.55, "charge": -0.6, "hydrogen_bonds_accepted": 1}]}], "barrier": {"at_25_C_kJ_per_mol": {"ωB97M-V": 27.9, "PBE0-D3(BJ)": 24.6, "r²SCAN-D4": 25.9, "LC-ωPBE-D3(BJ)": 26.5, "ωB97M-V in C-PCM": 32.1}, "range_over_the_methods_kJ_per_mol": 7.5, "that_range_as_percent_of_ωB97M-V's_barrier": 27, "by_ωB97M-V_it_runs": "from intermediate 1 to saddle 3", "its_parts_by_ωB97M-V_kJ_per_mol": {"energy_in_a_vacuum": 39.2, "the_continuum": -2.9, "zero_point_energy": -7.1, "thermal_enthalpy": -0.5, "minus_T_times_entropy": -0.8}, "the_same_rise_by_the_structures'_B3LYP-D4_kJ_per_mol": 31.2}, "rates": [{"celsius": 25, "barrier_by_ωB97M-V_kJ_per_mol": 27.9, "log10_of_the_rate_per_second_with_1_mol_per_L_of_etchant_with_its_parts_together": {"ωB97M-V": 7.9, "PBE0-D3(BJ)": 8.5, "r²SCAN-D4": 8.3, "LC-ωPBE-D3(BJ)": 8.2, "ωB97M-V in C-PCM": 7.2}}, {"celsius": 80, "barrier_by_ωB97M-V_kJ_per_mol": 28.1, "log10_of_the_rate_per_second_with_1_mol_per_L_of_etchant_with_its_parts_together": {"ωB97M-V": 8.7, "PBE0-D3(BJ)": 9.2, "r²SCAN-D4": 9.0, "LC-ωPBE-D3(BJ)": 8.9, "ωB97M-V in C-PCM": 8.1}}], "net_reaction": {"about": "That bond's reaction with the neutral reagent, between separate molecules in the continuum with no explicit water, each at 1 mol/L but for water, which is pure. Against eight measured equilibria, ωB97M-V's net reactions are 28 kJ/mol (109%) too favourable for the four in which HF replaces a borate's OH, and 6 (47%) off on average for the rest. Against the NBS tables (Wagman et al., J. Phys. Chem. Ref. Data 11, Suppl. 2, 1982), ωB97M-V in SMD hydrates a lone HF 14 kJ/mol (43%) too weakly, and a water 4 kJ/mol (16%) too strongly, which by itself makes the side with HF too high.", "smiles": "F + O[Si](O)(O)[O][Ga-]([OH])([OH])[OH] >> O[Si](O)(O)O + [OH][Ga-]([OH])([OH])[F]", "free_energy_at_25_C_kJ_per_mol": {"ωB97M-V": -33.8, "PBE0-D3(BJ)": -31.8, "r²SCAN-D4": -33.3, "LC-ωPBE-D3(BJ)": -34.6, "CCSD(T)": -31.0, "ωB97M-V in C-PCM": -31.0}, "energy_without_thermal_terms_by_ωB97M-V_kJ_per_mol": -15.7}, "other_saddles_or_held_points": {"about": "These are the structures' own B3LYP-D4 energies, with no thermal terms, above the reactants' complex. None is on the paths above.", "list": [{"between": ["the reactants' complex", "intermediate 2"], "is_a_saddle": true, "energy_kJ_per_mol": 58.4, "changing_bonds_ang": ["O–H 1.55", "Ga–F 2.36", "F–H 1.27", "O–H 1.03", "O–H 1.11"]}]}, "starts_in_the_search": 10845, "series": ["[M(OH)₃–OSi(OH)₃]⁻, in which what changes is the element M", "[Ga(OH)₃–OSi(OH)₃]⁻ with each etchant"], "structures_ang": {"the separate cluster": ["O -0.783 2.256 2.008", "Si 0.260 1.248 1.227", "O 1.456 1.156 2.360", "O 0.829 1.956 -0.146", "O -0.393 -0.178 0.868", "Ga -0.419 -1.133 -0.741", "O 0.209 0.119 -1.994", "O 0.760 -2.565 -0.740", "O -2.202 -1.585 -0.971", "H -1.606 2.482 1.551", "H 2.235 0.626 2.135", "H 0.693 1.386 -0.953", "H 0.920 -0.241 -2.544", "H 0.363 -3.350 -0.335", "H -2.322 -2.179 -1.726"], "the reactants' complex": ["O -2.940 3.202 1.537", "Si -2.071 1.865 1.139", "O -3.199 0.852 0.546", "O -1.350 1.235 2.498", "O -0.878 2.199 0.119", "Ga 0.442 1.510 -0.918", "O -0.262 -0.023 -1.838", "O 1.807 0.855 0.246", "O 1.308 2.618 -2.071", "F -2.178 -1.110 -0.754", "O -0.344 -2.522 0.452", "O 0.712 -0.565 2.074", "O 3.489 -0.663 -1.029", "O 1.313 -2.163 -1.678", "H -2.479 3.931 1.978", "H -2.858 0.053 0.048", "H -1.929 0.989 3.236", "H -1.106 -0.454 -1.408", "H 2.520 0.299 -0.216", "H 0.727 2.944 -2.775", "H -1.133 -2.069 0.048", "H 0.316 -1.319 1.572", "H -0.664 -3.365 0.807", "H 0.787 -2.484 -0.901", "H 1.417 0.276 1.003", "H -0.047 0.015 2.311", "H 2.823 -1.343 -1.293", "H 4.124 -1.123 -0.460", "H 0.390 -0.779 -1.920", "H 1.263 -2.860 -2.350"], "saddle 1": ["O 3.075 1.363 -0.396", "Si 1.691 1.748 -1.165", "O 1.807 3.276 -1.763", "O 1.438 0.803 -2.504", "O 0.403 1.553 -0.221", "Ga -0.198 0.369 1.029", "O -0.093 -1.428 0.318", "O 0.009 0.492 2.830", "O -2.107 0.639 0.824", "F 2.409 0.027 1.633", "O 2.214 -2.402 0.949", "O -0.437 -1.141 -2.270", "O -2.799 0.116 -1.636", "O -3.575 -0.781 2.489", "H 2.914 0.817 0.441", "H 2.115 3.972 -1.164", "H 2.128 0.752 -3.182", "H -0.213 -1.437 -0.681", "H 0.969 0.386 2.963", "H -2.430 0.465 -0.120", "H -2.679 0.106 1.455", "H 0.771 -1.921 0.535", "H 2.423 -1.480 1.297", "H 2.204 -2.985 1.723", "H -0.347 -1.868 -2.905", "H 0.271 -0.483 -2.485", "H -1.987 -0.327 -1.983", "H -2.906 0.915 -2.174", "H -3.000 -1.325 3.052", "H -4.070 -0.223 3.111"], "intermediate 1": ["O 1.759 -1.797 1.575", "Si 0.733 -0.519 1.340", "O 0.378 0.093 2.816", "O 1.611 0.614 0.528", "O -0.571 -0.977 0.527", "Ga -1.731 -0.324 -0.749", "O -0.577 -1.061 -2.343", "O -1.625 1.393 -1.447", "O -3.009 0.349 0.756", "F -3.048 -1.481 -1.276", "O 1.983 -0.410 -1.982", "O 3.202 -2.473 -0.742", "O -1.584 1.961 2.324", "O -0.139 2.880 0.259", "H 1.407 -2.590 2.007", "H -0.343 0.766 2.825", "H 1.805 0.397 -0.416", "H 0.395 -0.837 -2.264", "H -1.199 1.390 -2.317", "H -2.561 0.986 1.384", "H -3.796 0.807 0.421", "H -0.626 -2.026 -2.432", "H 2.490 -0.007 -2.703", "H 2.503 -1.200 -1.674", "H 2.735 -2.342 0.114", "H 2.935 -3.355 -1.042", "H -1.076 2.468 1.631", "H -1.975 2.612 2.925", "H 0.620 2.273 0.376", "H -0.695 2.407 -0.418"], "saddle 2": ["O -1.829 3.148 0.596", "Si -1.887 1.520 0.413", "O -2.731 0.825 1.625", "O -2.588 1.351 -1.049", "O -0.378 0.857 0.416", "Ga 0.233 -0.942 1.001", "O -1.069 -1.072 2.318", "O 1.067 -2.882 1.627", "O -2.176 -1.110 -2.049", "F 1.883 -0.323 1.553", "O 1.388 -0.269 -2.642", "O 3.364 1.632 0.488", "O 1.232 1.853 -1.086", "O 0.109 -1.662 -0.714", "H -1.562 3.501 1.458", "H -2.258 0.035 2.017", "H -2.483 0.458 -1.479", "H -1.236 -1.980 2.607", "H 1.451 -2.858 2.519", "H -1.336 -1.367 -1.584", "H -1.950 -1.100 -2.992", "H 0.912 -0.836 -1.976", "H 3.492 2.353 1.124", "H 0.805 -0.237 -3.415", "H 2.899 0.922 0.987", "H 0.422 -3.609 1.647", "H 2.086 1.881 -0.566", "H 1.350 1.132 -1.775", "H 0.421 1.374 -0.325", "H 0.369 -2.595 -0.746"], "intermediate 2": ["O -1.833 3.146 0.632", "Si -1.910 1.529 0.407", "O -2.735 0.782 1.590", "O -2.565 1.384 -1.070", "O -0.384 0.852 0.426", "Ga 0.253 -0.997 1.021", "O -1.052 -1.051 2.335", "O 1.077 -2.885 1.642", "O -2.189 -1.072 -2.056", "F 1.886 -0.315 1.527", "O 1.401 -0.338 -2.666", "O 3.411 1.659 0.524", "O 1.263 1.916 -1.159", "O 0.075 -1.670 -0.702", "H -1.579 3.480 1.504", "H -2.236 0.010 1.996", "H -2.478 0.487 -1.501", "H -1.249 -1.949 2.637", "H 1.459 -2.867 2.536", "H -1.357 -1.342 -1.583", "H -1.954 -1.067 -2.997", "H 0.908 -0.860 -1.982", "H 3.507 2.366 1.181", "H 0.828 -0.336 -3.447", "H 2.908 0.949 0.982", "H 0.445 -3.625 1.647", "H 2.101 1.940 -0.635", "H 1.380 1.177 -1.810", "H 0.305 1.305 -0.220", "H 0.314 -2.607 -0.759"], "saddle 3": ["O 0.900 2.171 1.857", "Si 1.842 1.983 0.545", "O 1.226 2.698 -0.796", "O 3.261 2.693 0.938", "O 1.994 0.371 0.248", "Ga -0.050 -0.911 -0.894", "O -0.662 0.803 -1.198", "O -1.573 -1.933 -1.624", "O 0.069 -1.624 0.790", "F 1.200 -1.484 -2.103", "O -3.647 -1.638 -0.141", "O -1.668 1.663 1.241", "O -2.201 -0.957 2.042", "O 3.696 -0.602 -1.568", "H -0.075 2.005 1.728", "H 0.499 2.142 -1.173", "H 3.981 2.694 0.289", "H -1.267 0.835 -1.955", "H -2.432 -1.836 -1.068", "H 0.830 -1.207 1.227", "H 2.727 0.063 -0.353", "H -4.183 -0.878 -0.418", "H -1.414 -2.884 -1.749", "H -3.235 -1.374 0.723", "H -1.929 0.816 1.666", "H -1.458 1.400 0.315", "H -1.323 -1.269 1.685", "H -2.310 -1.363 2.915", "H 2.914 -1.075 -1.924", "H 4.288 -1.298 -1.241"], "the products' complex": ["O 0.860 2.185 1.963", "Si 1.990 1.830 0.847", "O 1.568 2.330 -0.651", "O 3.415 2.516 1.263", "O 2.219 0.198 0.851", "Ga -0.457 -0.855 -1.478", "O -0.632 0.982 -1.469", "O -1.897 -1.928 -1.822", "O 0.093 -1.307 0.307", "F 1.015 -1.329 -2.461", "O -3.666 -2.138 0.214", "O -1.608 1.667 1.051", "O -1.932 -0.992 1.891", "O 3.411 -0.902 -1.245", "H -0.090 2.027 1.692", "H 0.766 1.891 -1.042", "H 3.471 3.480 1.338", "H -1.088 1.330 -2.251", "H -2.324 -1.721 -2.668", "H 0.882 -0.773 0.621", "H 2.761 -0.182 0.098", "H -3.836 -3.081 0.361", "H -3.057 -2.101 -0.570", "H -2.649 -1.467 1.383", "H -1.819 0.788 1.431", "H -1.378 1.472 0.113", "H -0.647 -1.210 0.998", "H -1.920 -1.367 2.785", "H 3.947 -0.285 -1.767", "H 2.603 -1.060 -1.782"]}, "run_times": ["search by a learned potential (OrbMol-v2) plus a model of solvation (30 atoms): 1,061 s on 32 vCPUs (AMD EPYC).", "convergence of saddles, with the descents to their ends, by B3LYP-D4 in C-PCM water, in PySCF, 5 runs (30 atoms): 526 to 985 s each on 16 vCPUs (AMD EPYC, Intel Xeon).", "relaxation of the lowest candidates by B3LYP-D4 in C-PCM water, in PySCF, 5 runs (30 atoms): 195 to 536 s each on 16 vCPUs (AMD EPYC).", "search by a learned potential (OrbMol-v2) plus a model of solvation, 6 runs (15 to 30 atoms): 123 to 2,386 s each on 16 vCPUs (AMD EPYC, Intel Xeon).", "vibrations by B3LYP-D4 in C-PCM water, in PySCF, 8 runs (30 atoms): 723 to 1,230 s each on 32 vCPUs (AMD EPYC, Intel Xeon).", "def2-TZVPD single points in PySCF, in four functionals in SMD water, and in ωB97M-V also in C-PCM and a vacuum, 9 runs (30 atoms): 724 to 1,472 s each on 8 vCPUs (AMD EPYC, Intel Xeon).", "relaxation of the lowest candidates by B3LYP-D4 in C-PCM water, in PySCF (15 atoms): 169 s on 8 vCPUs (AMD EPYC).", "vibrations by B3LYP-D4 in C-PCM water, in PySCF (15 atoms): 215 s on 16 vCPUs (AMD EPYC).", "relaxation of the lowest candidates by B3LYP-D4 in C-PCM water, in PySCF, 8 runs (2 to 15 atoms): 12 to 165 s each on 4 vCPUs (AMD EPYC, Intel Xeon).", "vibrations by B3LYP-D4 in C-PCM water, in PySCF, 4 runs (2 to 15 atoms): 7 to 311 s each on 4 vCPUs (AMD EPYC).", "search by a learned potential (OrbMol-v2) plus a model of solvation, 3 runs (2 to 9 atoms): 11 to 208 s each on 4 vCPUs (AMD EPYC).", "def2-TZVPD single points in PySCF, in four functionals in SMD water, and in ωB97M-V also in C-PCM and a vacuum, 5 runs (2 to 15 atoms): 11 to 310 s each on 4 vCPUs (AMD EPYC, Intel Xeon)."]}